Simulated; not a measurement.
{"formula": "Bi2Ge3O9", "space_group": "P6_3/m", "property": "refractive index and optical absorption", "method": {"name": "r²SCAN by independent particles, moved to HSE06's gap, without excitons, local fields, phonons or spin–orbit coupling", "program": "dft", "known_error": "In our tests on 54 crystals with direct gaps over 1.2 eV, it missed the refractive index measured below the gap by 3% on average, while Abbe numbers were about a quarter too high, and absorption near the edge was often only half the measured."}, "notes": ["If p, d or f levels of Bi form a band edge, spin–orbit coupling mixes them, which can brighten a weak or forbidden transition, though not one that parity forbids, and can shrink the spread between polarisations.", "The onsets share the error of HSE06's gap. In our tests on 56 compounds of Tl, Pb or Bi, HSE06 without spin–orbit coupling missed the measured gap by 0.5 eV on average, and was usually too wide.", "The remaining notes are on the crystal's structure and ground state.", "With spin–orbit coupling a gap in r²SCAN is usually too narrow, so it needn't be nearer the real one than the gap without."], "caution": "Some of these results are doubtful; see the notes after them.", "structure": {"cell": {"a": 7.002, "c": 9.903}, "sites": [["Bi", "4f", "1/3", "2/3", 0.0265], ["Ge", "6h", 0.2915, 0.0746, 0.25], ["O", "6h", 0.0663, 0.7999, 0.25], ["O", "12i", 0.0787, 0.6507, 0.603]], "relaxed_in": "r²SCAN", "starting_structure": "a measured one from the Crystallography Open Database"}, "values": {"refractive_index_at_long_wavelengths": 1.9, "electronic_permittivity": 3.61, "refractive_index_at_589_nm": 1.94, "refractive_index_at_589_nm_by_polarisation": {"across c": 1.95, "along c": 1.92}, "birefringence_at_long_wavelengths": 0.022, "birefringence_at_589_nm": 0.026, "abbe_number": 32, "onset_of_direct_absorption_at_1_per_μm_eV": 5.18, "onset_above_band_gap_eV": 0.65, "onset_of_direct_absorption_at_10_per_μm_eV": 5.67, "direct_absorption_at_589_nm_per_μm": 0, "efficiency_of_an_ideal_solar_cell_0.5_μm_thick_by_direct_absorption_percent": 0.0}, "ground_state": {"method": "r²SCAN", "program": "dft", "energy_above_hull_meV_per_atom": 21, "magnetic_order": "none"}, "notes_on_the_results": {"notes": ["Every transition is moved up by 0.82 eV, which makes the least direct gap 4.53 eV, as in HSE06. That is also its band gap.", "The transition across r²SCAN's least direct gap, at Γ, is forbidden or nearly so: its Kane energy 2|p|²/m is under 0.01 eV. The first transition at that point whose mean Kane energy is 1 eV or more lies 1.04 eV higher.", "Direct absorption that is under 1 per μm, but can still matter in a thick piece, begins at the least direct gap of 4.53 eV.", "Some polarisation reaches 1 per μm at 5.11 eV, and at 5.27 eV all of them do, a spread of 0.16 eV. By axis, it is first reached at 5.11 eV across c and 5.27 eV along c.", "Up to 12 eV, the mean ε₂, smoothed, has a peak of 5.5 at 6.6 eV.", "Spin–orbit coupling, which is left out, narrows the least direct gap by 0.16 eV, and may move the onsets by as much.", "The remaining notes are on the crystal's structure and ground state.", "Without spin–orbit coupling, a wide gap in r²SCAN of an oxide of Bi is typically within about 10% of the measured edge of absorption."]}, "run_times": {"this_property": ["HSE06 single point (28 atoms, 18 k-points): 69 s on 16 vCPUs (AMD EPYC).", "r²SCAN single point with independent-particle optics, 2 runs (28 atoms, 48 k-points): 18 s (1 k-point for the optics, 50 empty bands) and 32 min (88 empty bands) on 4 vCPUs.", "Together these used 2.5 vCPU-hours."]}}